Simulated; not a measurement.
{"formula": "NaPuF4", "space_group": "P4/mmm", "property": "orbital make-up of the electronic states", "method": {"name": "r²SCAN+U (U = 1 eV on Pu), with Löwdin's projections of the states", "program": "dft", "known_error": "We haven't tested it with a U on an f shell, and without a U another choice of orbitals often changes a share by 10 to 60% of itself, and typically moves a centre by 0.1 eV, or by 0.3 for an early metal's d and 0.7 for a metal's p."}, "notes": ["The DFT code projects the states on free atoms' orbitals, made orthogonal by Löwdin's method, and our own script averages over energy, so counts and shares are approximate.", "A shell's centre is the mean energy of the middle 80% of its filled states, over all its element's atoms, and its marks are the means around their 10% and 90% points. Its count includes its share of the bonds, so a formally empty shell has one too.", "What a shell has below the lowest energy that is counted, as in the 2s bands of N, O and F, is left out, so its count can be short.", "Energies are from the valence-band top, and states are counted down to −12 eV. A shell may have gaps between its marks, so its centre is a mean and needn't be a level. Weight in a distant band can pull a mark far out, and the centre too.", "The U lowers the filled states of the shell that it acts on and raises the empty ones, so these figures depend on its size.", "In reality the 5f states of Pu are much changed by spin–orbit coupling and by correlation, which are left out, so their figures are only a rough guide.", "The shares of the highest filled and the lowest empty state are means over any states that are degenerate with them. Those within 0.3 eV can differ, since a flatter band nearby can outweigh that state.", "The rest of the states lies in shells that aren't named, such as most elements' outer s, or in no orbital, as between the atoms. Most metals' empty p shells aren't projected on, so their neighbours' counts and shares take in part of that weight.", "The d shell of Pu is wide enough to take in part of the neighbours' states, so its weight in the filled states can be too high.", "The remaining notes are on the crystal's structure and ground state.", "With spin–orbit coupling a gap in r²SCAN+U is usually too narrow, so it needn't be nearer the real one than the gap without.", "r²SCAN+U can choose the wrong magnetic order, or give one to a crystal that really has none."], "caution": "The crystal's structure or ground state is in some doubt; see the notes after the results.", "structure": {"cell": {"a": 3.952, "c": 5.541}, "sites": [["Na", "1a", 0, 0, 0], ["Pu", "1d", 0.5, 0.5, 0.5], ["F", "4i", 0, 0.5, 0.259]], "relaxed_in": "r²SCAN+U (U = 1 eV on Pu)", "starting_structure": "a calculated one from the Alexandria database"}, "values": {"filled_shells": {"Pu 6d": {"electrons_per_atom": 0.9, "centre_eV": -6.16, "lower_mark_eV": -6.6, "upper_mark_eV": -5.3}, "Pu 5f": {"electrons_per_atom": 5.2, "centre_eV": -0.58, "lower_mark_eV": -2.8, "upper_mark_eV": 0.0}, "F 2p": {"electrons_per_atom": 5.6, "centre_eV": -5.38, "lower_mark_eV": -6.4, "upper_mark_eV": -4.6}}, "shares_within_0.3_eV_of_the_valence_band_top_percent": {"Pu 5f": 95, "F 2p": 4, "the rest": 1}, "shares_within_0.3_eV_of_the_conduction_band_bottom_percent": {"Pu 5f": 96, "F 2p": 3, "the rest": 1}, "shares_of_the_highest_filled_state_percent": {"Pu 5f": 95, "F 2p": 4, "the rest": 1}, "shares_of_the_lowest_empty_state_percent": {"Pu 5f": 97, "F 2p": 3, "the rest": 1}}, "ground_state": {"method": "r²SCAN+U", "program": "dft", "energy_above_hull_meV_per_atom": 7, "magnetic_order": "antiferromagnetic"}, "notes_on_the_results": {"notes": ["The remaining notes are on the crystal's structure and ground state.", "The ground state's moments on plutonium are the spins alone, without the orbital moments that spin–orbit coupling brings. The real moments on plutonium, and their order, may be quite different, or they may vanish.", "An order of the f orbitals strains the crystal by up to 1.0% and shifts atoms by up to 0.05 Å, which is averaged out in the structure that is given.", "The electrons with a U may settle in several states, and this is the lowest that a search found in this cell."]}, "run_times": {"this_property": ["r²SCAN+U single point with density of states (12 atoms, 5×5×5 k-mesh, 10×10×10 k-mesh for the density of states, spin-polarised): 31 s on 16 vCPUs (AMD EPYC)."]}}